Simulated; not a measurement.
{"formula": "CoInCl6", "space_group": "C2", "property": "effective masses", "method": {"name": "r²SCAN+U+rVV10 without spin–orbit coupling or phonons, as the bare bands' conductivity masses, averaged over each edge's carriers at 300 K", "program": "The DFT code and BoltzTraP2 26.3.1"}, "notes": ["The layers lie in the ab plane.", "A carrier's mass is the harmonic mean over directions.", "The distance to the next band is the least at one k-point, among the states within 0.1 eV of the edge.", "Coordinates of k are in the reciprocal axes of the conventional cell.", "The remaining notes are on the crystal's structure and ground state.", "In a compound of low-spin Fe, Co or Ni without moments, the gap in r²SCAN+U+rVV10 can be too wide as well as too narrow."], "caution": "Some of these results are doubtful; see the notes after them.", "structure": {"cell": {"a": 6.122, "b": 10.575, "c": 6.083, "beta": 109.16}, "sites": [["Co", "2a", 0, 0, 0], ["In", "2a", 0, 0.3331, 0], ["Cl", "4c", 0.221, 0.1506, 0.2352], ["Cl", "4c", 0.2251, 0.9987, 0.7708], ["Cl", "4c", 0.2275, 0.851, 0.2334]], "relaxed_in": "r²SCAN+U+rVV10 (U = 2.3 eV on Co)", "starting_structure": "a calculated one from the Open Quantum Materials Database"}, "values": {"electron_mass_mₑ": 4.1, "electron_masses_by_direction_mₑ": {"at 8° from [101]": 2.0, "along b": 5.8, "at 7° from [10−1]": 18}, "electron_mass_within_layers_mₑ": 6.1, "electron_density_of_states_mass_mₑ": 5.2, "effective_density_of_conduction_states_at_300_K_per_cm3": 3e+20, "conduction_bottom_at": "zone-boundary point k = (0, 1, 0.5)", "distance_to_the_next_conduction_band_eV": 0.08, "hole_mass_mₑ": 3.8, "hole_masses_by_direction_mₑ": {"along [101]": 1.7, "along b": 6.0, "along [10−1]": 19}, "hole_mass_within_layers_mₑ": 5.0, "hole_density_of_states_mass_mₑ": 7.2, "effective_density_of_valence_states_at_300_K_per_cm3": 4.8e+20, "valence_top_at": "zone-boundary point k = (0, 1, 0)", "distance_to_the_next_valence_band_eV": 0.05}, "ground_state": {"method": "r²SCAN+U+rVV10", "program": "dft", "energy_above_hull_meV_per_atom": 58, "magnetic_order": "none"}, "notes_on_the_results": {"on_the_method": {"known_error": "We have no test on bands as narrow as its electrons' and holes', whose masses depend strongly on the functional and the U, and whose real carriers often hop as small polarons."}}, "run_times": {"this_property": ["r²SCAN+U+rVV10 single point with band energies, 5 runs (8 atoms, 6×6×6 k-mesh): from 12 s (bands at 158 k-points) to 35 s (bands at 320 k-points) on 16 vCPUs (Intel Xeon), summing to 1.9 min.", "r²SCAN+U+rVV10 single point with band energies (8 atoms, 6×6×6 k-mesh, bands at 1 k-point): 40 s on 4 vCPUs (Intel Xeon).", "BoltzTraP2, band interpolation and Boltzmann transport (8 atoms, 7 bands, 514 irreducible k-points): 8 s on 4 vCPUs (AMD EPYC).", "Together these used 33 vCPU-minutes."]}}